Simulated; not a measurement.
{"formula": "Cu2CdSiSe2S2", "space_group": "C2", "property": "point defect", "of": {"defect": "Cd vacancy"}, "method": {"name": "DD-RSH-CAM supercell at one k-point, with the atoms held where r²SCAN left them after a search in PBEsol, and corrected for its size", "program": "VASP 6.6.1, with our DFT code for the band gap and the permittivities, and pydefect 0.10.1 for the correction"}, "notes": ["Charges from +2 to −2 were calculated, in a supercell of 48 atoms whose images lie 10.3 Å apart. There, at one mean-value k-point, away from Γ, VASP relaxed 24 defect structures with PBEsol, and then, with r²SCAN, the best at each charge that the defect held. A relaxation stops, often at its first step in the second functional, once it is predicted to gain under 4 meV more in the first or 8 meV in the second, and that gain is counted. One that runs out of steps may have up to 50 meV left. The size correction (after Kumagai and Oba) uses a static permittivity of 9.6 to 10.7 by axis.", "The remaining notes are on the crystal's structure and ground state.", "r²SCAN puts Cu's and Ag's filled d levels too high, so such a compound's gap is typically 0.6 to 1.1 eV too narrow, and can close."], "caution": "Some of these results are doubtful; see the notes after them.", "values": {"stable_charges": null, "transition_levels": null}, "structure": {"cell": {"a": 11.878, "b": 5.59, "c": 5.598, "beta": 117.18}, "sites": [["Cu", "4c", 0.2504, 0, 0.2791], ["Cd", "2a", 0, 0.4972, 0], ["Si", "2b", 0, 0.018, 0.5], ["Se", "4c", 0.1342, 0.7866, 0.8546], ["S", "4c", 0.1269, 0.2277, 0.4059]], "relaxed_in": "r²SCAN", "starting_structure": "a calculated one from the Open Quantum Materials Database"}, "ground_state": {"method": "r²SCAN", "program": "our DFT code", "energy_above_hull_meV_per_atom": 12, "magnetic_order": "none"}, "notes_on_the_results": {"notes": ["VASP then ran DD-RSH-CAM on four of the defect's structures and on the perfect cell, with the atoms held. Those are the states that were stable in r²SCAN or might become so, and the hybrid hasn't tested any other charge. The valence-band top is the perfect cell's highest level, moved by r²SCAN's step from its k-point to the true top, and the gap of 2.4 eV is DD-RSH-CAM's by our DFT code. DD-RSH-CAM's share of exact exchange falls from 100% at short range to 13% at long range, which is the inverse of the crystal's electronic permittivity, and is half way between at 0.4 Å. In our tests DD-RSH-CAM gives Cu₂O its measured gap, but makes those of CuCl, CuBr and CuI 0.5 to 0.8 eV too wide.", "Its levels in DD-RSH-CAM aren't settled, since at a charge of 0 and −1 a carrier has a wide orbital, which in so small a cell gains up to 0.2 eV too much by exchange with itself.", "Counting from the valence-band top, the study from r²SCAN's energies, in HSE06's gap of 1.9 eV, has (0/−1) not settled; (−1/−2) at 0.38 eV. That puts (−1/−2) 1.49 eV below HSE06's conduction-band bottom.", "These further numbers aren't settled. By DD-RSH-CAM's own states, at +2, 0, −1 and −2, (0/−1) lies 0.32 eV above the valence-band top, and (−1/−2) lies 0.85 eV above the valence-band top. The energy of so spread a hole depends on the cell. At its one k-point, the perfect crystal's highest filled level lies 0.16 eV below the valence-band top, and the hole gains up to 0.24 eV by exchange with itself."], "on_the_method": {"known_error": "This sort of defect wasn't checked systematically, but donors' levels deeper than 0.1 eV were 0.4 eV from measured ones on average, and anion vacancies' 0.2 eV."}}, "run_times": {"this_property": ["Our DFT code, r²SCAN DFPT permittivity and Born charges with their ground state (8 atoms, 128 k-points, 726-point k-mesh for the density and further k-points of its own for the field's response): 2.1 min on 16 vCPUs (AMD EPYC).", "Our DFT code, RPA@r²SCAN dielectric matrix at one q-point with its ground state (8 atoms, 4 k-points, 690 empty bands, 150 eV screening cutoff): 13 s on 16 vCPUs (AMD EPYC).", "Our DFT code, DD-RSH-CAM single point (8 atoms, 5×5×5 k-mesh): 2.2 min on 16 vCPUs (AMD EPYC).", "Our DFT code, DD-RSH-CAM's screened stand-in single point with band energies (8 atoms, 5×5×5 k-mesh, bands at 2 k-points): 2.9 min on 16 vCPUs (AMD EPYC).", "Our DFT code, r²SCAN single point (8 atoms, 60 k-points): 9 s on 4 vCPUs (Intel Xeon 6975P-C).", "Our DFT code, HSE06 single point with band energies (8 atoms, 5×5×5 k-mesh, bands at 2 k-points): 2.1 min on 16 vCPUs (AMD EPYC).", "Our DFT code, r²SCAN single point with band energies (8 atoms, 128 k-points, bands at 4 k-points): 16 s on 4 vCPUs (AMD EPYC).", "Our DFT code, r²SCAN DFPT Γ-point phonons, permittivity and Born charges with their ground state (8 atoms, 128 k-points, 363-point k-mesh for the density and further k-points of its own for the field's response): 6.0 min on 4 vCPUs (Intel Xeon 6975P-C).", "pydefect, finite-size charge corrections, 21 runs: 2 to 4 s each on 4 vCPUs, summing to 63 s.", "Its runs, timed or not, include those on the perfect crystal, and the semilocal search for the defect's structures."]}}